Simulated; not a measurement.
{"series": "A free film of Hf0.5Zr0.5O2 with faces that come from the fluorite cube's {100}, 8 layers of cations thick, with its lattice free, bare", "what_changes": "the phase and its face", "about": "These values are gathered from the members' own records, and the series may have further members that aren't given here. A pair of members is compared in the methods that have both. The methods disagree on it if two put it in opposite orders, each by more than any stated margin, and it's otherwise too close to tell if one is within that margin. Signs are counted likewise. A percentage is null where the mean size is within the margin. Agreement between methods doesn't show that they're right.", "quantities": [{"quantity": "the mean surface energy of its two faces, in J/m²", "methods_and_checks": ["Single points, in VASP unless another code is named, on r²SCAN+rVV10 structures that the learned potential PET-MAD searched, at 0 K with static nuclei. One-shot HSE06 is HSE06's energy and levels on r²SCAN+rVV10's orbitals, without self-consistency. r²SCAN+rVV10's bare surface energies, as means over Wulff shapes, against 17 measured on oxides, nearly all by calorimetry on powders: 28% off on average (our mark is 25%), and 7 are too large in size; the changes between them are 79% off (mark 50%), and 37 of 49 go the right way. This missed our marks. The measurements disagree too: monoclinic ZrO2 has 3.45 J/m² by its heat of solution (Radha et al., 2009), and 1.93 by that of adsorbing water (Drazin and Castro, 2015). r²SCAN+rVV10's shifts of the outer atoms, against 18 from diffraction on TiO2, Al2O3, MgO and ZnO: 64% off on average (our mark is 40%), and 12 are too large in size; 16 of 18 have the right sign. This missed our marks. A search with twice the effort, from another seed, found a lower form, by over 0.02 J/m², in 0 of 40 bare films that keep their phase. The largest gain was 0.00 J/m², or 0% of their mean surface energy. The records give the forms so found, but a film with no such start may have missed as much."], "members": [{"member": "monoclinic (P2₁/c), (001)", "r²SCAN+rVV10": 1.779, "r²SCAN": 1.535, "PBEsol": 1.483, "LDA": 1.733, "one-shot HSE06": 1.382, "HSE06": 1.38}, {"member": "polar orthorhombic (Pca2₁), (001)", "note": "It has left its phase, as it was cut. DFT relaxed no start in that phase."}, {"member": "polar orthorhombic (Pca2₁), (010)", "note": "It isn't the lowest form, as even at the crystal's own lattice a film that we count as having left this phase lies 0.11 J/m² lower in r²SCAN+rVV10.", "r²SCAN+rVV10": 2.19, "r²SCAN": 1.945, "PBEsol": 1.795, "LDA": 2.024, "one-shot HSE06": 1.818, "HSE06": 1.813}, {"member": "polar orthorhombic (Pca2₁), (100)", "note": "It has left its phase, as it was cut. The levels' k-mesh misses the film's lowest empty level, so its electron affinity and gap aren't given."}, {"member": "tetragonal (P4₂/nmc), (001)", "note": "It has left its phase, as it was cut. The levels' k-mesh misses the film's lowest empty level, so its electron affinity and gap aren't given."}, {"member": "tetragonal (P4₂/nmc), (110)", "note": "It isn't the lowest form, as even at the crystal's own lattice a film that we count as having left this phase lies 0.49 J/m² lower in r²SCAN+rVV10.", "r²SCAN+rVV10": 1.993, "r²SCAN": 1.744, "PBEsol": 1.657, "LDA": 1.901, "one-shot HSE06": 1.6, "HSE06": 1.597}], "agreement": {"margin": 0.02, "all methods": {"on_each_member's_sign": {"agree": 3, "disagree": 0}, "on_each_pair's_order": {"agree": 3, "disagree": 0}}, "r²SCAN against r²SCAN+rVV10": {"on_each_member's_sign": {"agree": 3, "disagree": 0}, "on_each_pair's_order": {"agree": 3, "disagree": 0}, "mean_difference": -0.246, "mean_absolute_difference_as_percent_of_the_mean_size": 12.4, "mean_absolute_difference_in_changes_between_members_as_percent_of_their_mean_size": 1.2}, "PBEsol against r²SCAN+rVV10": {"on_each_member's_sign": {"agree": 3, "disagree": 0}, "on_each_pair's_order": {"agree": 3, "disagree": 0}, "mean_difference": -0.342, "mean_absolute_difference_as_percent_of_the_mean_size": 17.2, "mean_absolute_difference_in_changes_between_members_as_percent_of_their_mean_size": 24.1}, "LDA against r²SCAN+rVV10": {"on_each_member's_sign": {"agree": 3, "disagree": 0}, "on_each_pair's_order": {"agree": 3, "disagree": 0}, "mean_difference": -0.101, "mean_absolute_difference_as_percent_of_the_mean_size": 5.1, "mean_absolute_difference_in_changes_between_members_as_percent_of_their_mean_size": 29.2}, "one-shot HSE06 against r²SCAN+rVV10": {"on_each_member's_sign": {"agree": 3, "disagree": 0}, "on_each_pair's_order": {"agree": 3, "disagree": 0}, "mean_difference": -0.387, "mean_absolute_difference_as_percent_of_the_mean_size": 19.5, "mean_absolute_difference_in_changes_between_members_as_percent_of_their_mean_size": 6.1}, "HSE06 against r²SCAN+rVV10": {"on_each_member's_sign": {"agree": 3, "disagree": 0}, "on_each_pair's_order": {"agree": 3, "disagree": 0}, "mean_difference": -0.391, "mean_absolute_difference_as_percent_of_the_mean_size": 19.7, "mean_absolute_difference_in_changes_between_members_as_percent_of_their_mean_size": 5.4}}}, {"quantity": "the film's energy over the compound's usual crystal, in meV per cation", "methods_and_checks": ["Single points, in VASP unless another code is named, on r²SCAN+rVV10 structures that the learned potential PET-MAD searched, at 0 K with static nuclei. One-shot HSE06 is HSE06's energy and levels on r²SCAN+rVV10's orbitals, without self-consistency. r²SCAN+rVV10's bare surface energies, as means over Wulff shapes, against 17 measured on oxides, nearly all by calorimetry on powders: 28% off on average (our mark is 25%), and 7 are too large in size; the changes between them are 79% off (mark 50%), and 37 of 49 go the right way. This missed our marks. The measurements disagree too: monoclinic ZrO2 has 3.45 J/m² by its heat of solution (Radha et al., 2009), and 1.93 by that of adsorbing water (Drazin and Castro, 2015). r²SCAN+rVV10's shifts of the outer atoms, against 18 from diffraction on TiO2, Al2O3, MgO and ZnO: 64% off on average (our mark is 40%), and 12 are too large in size; 16 of 18 have the right sign. This missed our marks. A search with twice the effort, from another seed, found a lower form, by over 0.02 J/m², in 0 of 40 bare films that keep their phase. The largest gain was 0.00 J/m², or 0% of their mean surface energy. The records give the forms so found, but a film with no such start may have missed as much."], "members": [{"member": "monoclinic (P2₁/c), (001)", "r²SCAN+rVV10": 369.7, "r²SCAN": 318.9, "PBEsol": 307.9, "LDA": 359.9, "one-shot HSE06": 286.9, "HSE06": 286.5}, {"member": "polar orthorhombic (Pca2₁), (001)", "note": "It has left its phase, as it was cut. DFT relaxed no start in that phase.", "r²SCAN+rVV10": 322.1, "r²SCAN": 273.2, "PBEsol": 255.8, "LDA": 308.6, "one-shot HSE06": 241.3, "HSE06": 240.6}, {"member": "polar orthorhombic (Pca2₁), (010)", "note": "It isn't the lowest form, as even at the crystal's own lattice a film that we count as having left this phase lies 0.11 J/m² lower in r²SCAN+rVV10.", "r²SCAN+rVV10": 492.5, "r²SCAN": 457.7, "PBEsol": 427.2, "LDA": 462.7, "one-shot HSE06": 442.8, "HSE06": 442.3}, {"member": "polar orthorhombic (Pca2₁), (100)", "note": "It has left its phase, as it was cut. The levels' k-mesh misses the film's lowest empty level, so its electron affinity and gap aren't given.", "r²SCAN+rVV10": 342.7, "r²SCAN": 305.8, "PBEsol": 289.4, "LDA": 325.9, "one-shot HSE06": 288.2, "HSE06": 287.7}, {"member": "tetragonal (P4₂/nmc), (001)", "note": "It has left its phase, as it was cut. The levels' k-mesh misses the film's lowest empty level, so its electron affinity and gap aren't given.", "r²SCAN+rVV10": 340.5, "r²SCAN": 303.7, "PBEsol": 287.4, "LDA": 323.7, "one-shot HSE06": 286.4, "HSE06": 285.9}, {"member": "tetragonal (P4₂/nmc), (110)", "note": "It isn't the lowest form, as even at the crystal's own lattice a film that we count as having left this phase lies 0.49 J/m² lower in r²SCAN+rVV10.", "r²SCAN+rVV10": 502.7, "r²SCAN": 471.0, "PBEsol": 445.6, "LDA": 473.7, "one-shot HSE06": 453.3, "HSE06": 451.6}], "agreement": {"margin": 3.0, "all methods": {"on_each_member's_sign": {"agree": 6, "disagree": 0}, "on_each_pair's_order": {"agree": 12, "disagree": 0, "too_close_to_tell": 3}}, "r²SCAN against r²SCAN+rVV10": {"on_each_member's_sign": {"agree": 6, "disagree": 0}, "on_each_pair's_order": {"agree": 14, "disagree": 0, "too_close_to_tell": 1}, "mean_difference": -40.0, "mean_absolute_difference_as_percent_of_the_mean_size": 10.1, "mean_absolute_difference_in_changes_between_members_as_percent_of_their_mean_size": 9.9}, "PBEsol against r²SCAN+rVV10": {"on_each_member's_sign": {"agree": 6, "disagree": 0}, "on_each_pair's_order": {"agree": 14, "disagree": 0, "too_close_to_tell": 1}, "mean_difference": -59.5, "mean_absolute_difference_as_percent_of_the_mean_size": 15.1, "mean_absolute_difference_in_changes_between_members_as_percent_of_their_mean_size": 7.7}, "LDA against r²SCAN+rVV10": {"on_each_member's_sign": {"agree": 6, "disagree": 0}, "on_each_pair's_order": {"agree": 14, "disagree": 0, "too_close_to_tell": 1}, "mean_difference": -19.3, "mean_absolute_difference_as_percent_of_the_mean_size": 4.9, "mean_absolute_difference_in_changes_between_members_as_percent_of_their_mean_size": 10.6}, "one-shot HSE06 against r²SCAN+rVV10": {"on_each_member's_sign": {"agree": 6, "disagree": 0}, "on_each_pair's_order": {"agree": 12, "disagree": 0, "too_close_to_tell": 3}, "mean_difference": -61.9, "mean_absolute_difference_as_percent_of_the_mean_size": 15.7, "mean_absolute_difference_in_changes_between_members_as_percent_of_their_mean_size": 18.8}, "HSE06 against r²SCAN+rVV10": {"on_each_member's_sign": {"agree": 6, "disagree": 0}, "on_each_pair's_order": {"agree": 12, "disagree": 0, "too_close_to_tell": 3}, "mean_difference": -62.6, "mean_absolute_difference_as_percent_of_the_mean_size": 15.8, "mean_absolute_difference_in_changes_between_members_as_percent_of_their_mean_size": 18.5}}}, {"quantity": "the film's gap, in eV", "methods_and_checks": ["Single points, in VASP unless another code is named, on r²SCAN+rVV10 structures that the learned potential PET-MAD searched, at 0 K with static nuclei. One-shot HSE06 is HSE06's energy and levels on r²SCAN+rVV10's orbitals, without self-consistency. The crystals' ionisation energies in HSE06, one-shot or self-consistent, against 9 from photoemission on oxides and GaN: 7% off on average (our mark is 10%), and 3 are too large in size; the changes between them are 71% off (mark 50%), and 24 of 27 go the right way. This missed our marks. A search with twice the effort, from another seed, found a lower form, by over 0.02 J/m², in 0 of 40 bare films that keep their phase. The largest gain was 0.00 J/m², or 0% of their mean surface energy. The records give the forms so found, but a film with no such start may have missed as much. One-shot gaps are wider than self-consistent ones by 10% in TiO2, 32% in CeO2, and within 5% of them in our other compounds that had both."], "members": [{"member": "monoclinic (P2₁/c), (001)", "r²SCAN+rVV10": 4.06, "one-shot HSE06": 5.29, "HSE06": 5.18}, {"member": "polar orthorhombic (Pca2₁), (001)", "note": "It has left its phase, as it was cut. DFT relaxed no start in that phase.", "r²SCAN+rVV10": 4.76, "one-shot HSE06": 6.03, "HSE06": 5.91}, {"member": "polar orthorhombic (Pca2₁), (010)", "note": "It isn't the lowest form, as even at the crystal's own lattice a film that we count as having left this phase lies 0.11 J/m² lower in r²SCAN+rVV10.", "r²SCAN+rVV10": 4.17, "one-shot HSE06": 5.34, "HSE06": 5.24}, {"member": "polar orthorhombic (Pca2₁), (100)", "note": "It has left its phase, as it was cut. The levels' k-mesh misses the film's lowest empty level, so its electron affinity and gap aren't given."}, {"member": "tetragonal (P4₂/nmc), (001)", "note": "It has left its phase, as it was cut. The levels' k-mesh misses the film's lowest empty level, so its electron affinity and gap aren't given."}, {"member": "tetragonal (P4₂/nmc), (110)", "note": "It isn't the lowest form, as even at the crystal's own lattice a film that we count as having left this phase lies 0.49 J/m² lower in r²SCAN+rVV10.", "r²SCAN+rVV10": 4.01, "one-shot HSE06": 5.26, "HSE06": 5.13}], "agreement": {"margin": 0.05, "all methods": {"on_each_member's_sign": {"agree": 4, "disagree": 0}, "on_each_pair's_order": {"agree": 4, "disagree": 0, "too_close_to_tell": 2}}, "one-shot HSE06 against r²SCAN+rVV10": {"on_each_member's_sign": {"agree": 4, "disagree": 0}, "on_each_pair's_order": {"agree": 4, "disagree": 0, "too_close_to_tell": 2}, "mean_difference": 1.23, "mean_absolute_difference_as_percent_of_the_mean_size": 28.9, "mean_absolute_difference_in_changes_between_members_as_percent_of_their_mean_size": 13.6}, "HSE06 against r²SCAN+rVV10": {"on_each_member's_sign": {"agree": 4, "disagree": 0}, "on_each_pair's_order": {"agree": 5, "disagree": 0, "too_close_to_tell": 1}, "mean_difference": 1.12, "mean_absolute_difference_as_percent_of_the_mean_size": 26.2, "mean_absolute_difference_in_changes_between_members_as_percent_of_their_mean_size": 10.2}}}, {"quantity": "the crystal's ionisation energy through the film's faces, as their mean, in eV", "methods_and_checks": ["Single points, in VASP unless another code is named, on r²SCAN+rVV10 structures that the learned potential PET-MAD searched, at 0 K with static nuclei. One-shot HSE06 is HSE06's energy and levels on r²SCAN+rVV10's orbitals, without self-consistency. The crystals' ionisation energies in HSE06, one-shot or self-consistent, against 9 from photoemission on oxides and GaN: 7% off on average (our mark is 10%), and 3 are too large in size; the changes between them are 71% off (mark 50%), and 24 of 27 go the right way. This missed our marks. A search with twice the effort, from another seed, found a lower form, by over 0.02 J/m², in 0 of 40 bare films that keep their phase. The largest gain was 0.00 J/m², or 0% of their mean surface energy. The records give the forms so found, but a film with no such start may have missed as much. One-shot gaps are wider than self-consistent ones by 10% in TiO2, 32% in CeO2, and within 5% of them in our other compounds that had both."], "members": [{"member": "monoclinic (P2₁/c), (001)", "r²SCAN+rVV10": 7.86, "one-shot HSE06": 8.59, "HSE06": 8.58}, {"member": "polar orthorhombic (Pca2₁), (001)", "note": "It has left its phase, as it was cut. DFT relaxed no start in that phase."}, {"member": "polar orthorhombic (Pca2₁), (010)", "note": "It isn't the lowest form, as even at the crystal's own lattice a film that we count as having left this phase lies 0.11 J/m² lower in r²SCAN+rVV10.", "r²SCAN+rVV10": 7.74, "one-shot HSE06": 8.49, "HSE06": 8.49}, {"member": "polar orthorhombic (Pca2₁), (100)", "note": "It has left its phase, as it was cut. The levels' k-mesh misses the film's lowest empty level, so its electron affinity and gap aren't given."}, {"member": "tetragonal (P4₂/nmc), (001)", "note": "It has left its phase, as it was cut. The levels' k-mesh misses the film's lowest empty level, so its electron affinity and gap aren't given."}, {"member": "tetragonal (P4₂/nmc), (110)", "note": "It isn't the lowest form, as even at the crystal's own lattice a film that we count as having left this phase lies 0.49 J/m² lower in r²SCAN+rVV10.", "r²SCAN+rVV10": 8.29, "one-shot HSE06": 8.99, "HSE06": 9.01}], "agreement": {"margin": 0.05, "all methods": {"on_each_member's_sign": {"agree": 3, "disagree": 0}, "on_each_pair's_order": {"agree": 3, "disagree": 0}}, "one-shot HSE06 against r²SCAN+rVV10": {"on_each_member's_sign": {"agree": 3, "disagree": 0}, "on_each_pair's_order": {"agree": 3, "disagree": 0}, "mean_difference": 0.727, "mean_absolute_difference_as_percent_of_the_mean_size": 9.1, "mean_absolute_difference_in_changes_between_members_as_percent_of_their_mean_size": 9.1}, "HSE06 against r²SCAN+rVV10": {"on_each_member's_sign": {"agree": 3, "disagree": 0}, "on_each_pair's_order": {"agree": 3, "disagree": 0}, "mean_difference": 0.73, "mean_absolute_difference_as_percent_of_the_mean_size": 9.2, "mean_absolute_difference_in_changes_between_members_as_percent_of_their_mean_size": 5.5}}}, {"quantity": "the mean strain of the free lattice, in per cent", "methods_and_checks": ["Single points, in VASP unless another code is named, on r²SCAN+rVV10 structures that the learned potential PET-MAD searched, at 0 K with static nuclei. One-shot HSE06 is HSE06's energy and levels on r²SCAN+rVV10's orbitals, without self-consistency. It hasn't been checked against measurements. A search with twice the effort, from another seed, found a lower form, by over 0.02 J/m², in 0 of 40 bare films that keep their phase. The largest gain was 0.00 J/m², or 0% of their mean surface energy. The records give the forms so found, but a film with no such start may have missed as much."], "members": [{"member": "monoclinic (P2₁/c), (001)", "r²SCAN+rVV10": -0.95}, {"member": "polar orthorhombic (Pca2₁), (001)", "note": "It has left its phase, as it was cut. DFT relaxed no start in that phase.", "r²SCAN+rVV10": -0.22}, {"member": "polar orthorhombic (Pca2₁), (010)", "note": "It isn't the lowest form, as even at the crystal's own lattice a film that we count as having left this phase lies 0.11 J/m² lower in r²SCAN+rVV10.", "r²SCAN+rVV10": 0.14}, {"member": "polar orthorhombic (Pca2₁), (100)", "note": "It has left its phase, as it was cut. The levels' k-mesh misses the film's lowest empty level, so its electron affinity and gap aren't given.", "r²SCAN+rVV10": 0.82}, {"member": "tetragonal (P4₂/nmc), (001)", "note": "It has left its phase, as it was cut. The levels' k-mesh misses the film's lowest empty level, so its electron affinity and gap aren't given.", "r²SCAN+rVV10": 0.63}, {"member": "tetragonal (P4₂/nmc), (110)", "note": "It isn't the lowest form, as even at the crystal's own lattice a film that we count as having left this phase lies 0.49 J/m² lower in r²SCAN+rVV10.", "r²SCAN+rVV10": -1.3}]}, {"quantity": "the vacuum's level beside the polarisation's negative face, over that beside its positive one, in eV", "methods_and_checks": ["Single points, in VASP unless another code is named, on r²SCAN+rVV10 structures that the learned potential PET-MAD searched, at 0 K with static nuclei. One-shot HSE06 is HSE06's energy and levels on r²SCAN+rVV10's orbitals, without self-consistency. It hasn't been checked against measurements. A search with twice the effort, from another seed, found a lower form, by over 0.02 J/m², in 0 of 40 bare films that keep their phase. The largest gain was 0.00 J/m², or 0% of their mean surface energy. The records give the forms so found, but a film with no such start may have missed as much."], "members": [{"member": "polar orthorhombic (Pca2₁), (001)", "note": "It has left its phase, as it was cut. DFT relaxed no start in that phase.", "r²SCAN+rVV10": -0.01, "r²SCAN": -0.01, "PBEsol": -0.01, "LDA": -0.01}, {"member": "polar orthorhombic (Pca2₁), (100)", "note": "It has left its phase, as it was cut. The levels' k-mesh misses the film's lowest empty level, so its electron affinity and gap aren't given.", "r²SCAN+rVV10": 0.0, "r²SCAN": 0.0, "PBEsol": 0.0, "LDA": 0.0}], "agreement": {"margin": 0.05, "all methods": {"on_each_member's_sign": {"agree": 0, "disagree": 0, "too_close_to_tell": 2}, "on_each_pair's_order": {"agree": 0, "disagree": 0, "too_close_to_tell": 1}}, "r²SCAN against r²SCAN+rVV10": {"on_each_member's_sign": {"agree": 0, "disagree": 0, "too_close_to_tell": 2}, "on_each_pair's_order": {"agree": 0, "disagree": 0, "too_close_to_tell": 1}, "mean_difference": 0.0, "mean_absolute_difference_as_percent_of_the_mean_size": null, "mean_absolute_difference_in_changes_between_members_as_percent_of_their_mean_size": null}, "PBEsol against r²SCAN+rVV10": {"on_each_member's_sign": {"agree": 0, "disagree": 0, "too_close_to_tell": 2}, "on_each_pair's_order": {"agree": 0, "disagree": 0, "too_close_to_tell": 1}, "mean_difference": 0.0, "mean_absolute_difference_as_percent_of_the_mean_size": null, "mean_absolute_difference_in_changes_between_members_as_percent_of_their_mean_size": null}, "LDA against r²SCAN+rVV10": {"on_each_member's_sign": {"agree": 0, "disagree": 0, "too_close_to_tell": 2}, "on_each_pair's_order": {"agree": 0, "disagree": 0, "too_close_to_tell": 1}, "mean_difference": 0.0, "mean_absolute_difference_as_percent_of_the_mean_size": null, "mean_absolute_difference_in_changes_between_members_as_percent_of_their_mean_size": null}}}]}